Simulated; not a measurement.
{"property": "core-level binding energies and their shifts (XPS)", "surface": "bare Ru(0001)", "species": "What this step leaves on the surface.", "step": "Dissociative adsorption, on bare Ru(0001): aniline dissociates at a bond to H", "equation": "aniline → NHPh* + H*", "notation": "A star marks what is bound to the surface.", "molecules": ["aniline"], "structure_from": "r²SCAN+rVV10 in our DFT code relaxed it, after a search with a learned potential. In that functional the step's energy is -3.53 eV, where a negative one is downhill. That doesn't show that the step occurs, and the product may have lower forms.", "series": ["Core levels after a step on several surfaces: aniline dissociates at a bond to H, changing the surface", "Core levels after a step on bare Ru(0001): HY dissociates at a bond to H, changing the molecule HY"], "slab": "The slab was cut from the bulk crystal, with 4 atomic layers. The lowest 2 are held at the bulk's places. Here its cell has 64 Ru, N, 6 C and 7 H in all, on 1.01 nm², which makes 0.99 of the added species per nm².", "definition": "A binding energy is the energy that takes one electron out of that atom's core shell, with the other electrons relaxed and the nuclei held, as in the main line of an X-ray photoelectron spectrum (XPS). It counts from the Fermi level. For a shift from a gas, the clean face's work function is added. A shift is this line less the other, so that a positive one is a higher binding energy. Its initial-state part is the change in the depth of the shell's Kohn–Sham level without a hole, and its final-state part is the rest, which is negative where the hole is better screened. Satellites, multiplets and vibrations are left out.", "method": "Plane-wave PAW DFT in VASP 6.6.1, in r²SCAN, RPBE and PBEsol, all on that one structure, with a cutoff of 450 eV, real-space projectors, Gaussian smearing of 0.15 eV, a shifted 3×3 mesh, and the Coulomb kernel cut off across the vacuum. The PAW files are Ru, N_GW, C and H. Each energy is the difference of two self-consistent total energies, with and without the hole (ΔSCF). The hole is spherical and has no spin, and the rest of the core is frozen. The runs have no spin. The electron goes to the Fermi level. Our own classical correction, for a charge and its mirror image with the calculated dipole, takes out the repulsion of the hole's periodic images. Charges are Bader's, from critic2, and count the hole's own. They're only a rough guide to a shift, since a hole makes its atom's basin swell, and the border between two atoms of one element moves easily. So a species' gain of Bader electrons overstates what the hole draws from the slab, most of all where its atom is bonded to the surface. A bond here is a distance within about 0.4 Å of the sum of two covalent radii.", "scale": "The calculation gives only differences, so each functional is made to match one measured line of each element, which no shift depends on: N 1s at 405.52 eV in NH3 gas (as given by Jana and Herbert, 2023); C 1s at 290.84 eV in CH4 gas (as given by Wang and Chong, 2025); Ru 3d5/2 at 280 eV from the Fermi level in ruthenium (as given by the X-Ray Data Booklet).", "known_errors": "Our lab check was on faces of metals, clean and with atoms or small molecules. r²SCAN missed 19 measured shifts of the substrate's own top atoms by 0.07 eV on average, or 20% of their mean size (RPBE by 0.06 eV and PBEsol by 0.06 eV), and by 0.1 at most, and had the right sign in 15 of the 15 of 0.2 eV or more. It missed 34 binding energies by 0.20 eV on average, or 0.05% (RPBE by 0.26 eV and PBEsol by 0.27 eV), and by 0.7 at most. In a change of those from one species or surface to another it missed by 0.29 eV, or 23% of the changes' mean size. That met our own marks. It had no case like this one, with such a species on this sort of substrate, so these values' errors may be larger. On the molecules by which we chose the PAW files, r²SCAN's shifts differed on average from those of all-electron PySCF, whose whole core relaxes, by 0.04 eV for N (1%; 8 molecules; 0.02 eV in the final-state part alone), 0.05 eV for C (1%; 10 molecules; 0.03 eV in the final-state part alone) and 0.34 eV for Ru (5%; 3 molecules; 0.07 eV in the final-state part alone). In tests on Al, Cu or Ru, a line moved by 0.02 eV on average and 0.07 at most with the holes twice as far apart, at the same coverage (6 holes, in PBEsol); by 0.01 eV on average and 0.02 at most with a finer k-mesh (6 holes, in PBEsol); by 0.04 eV on average and 0.14 at most with a cutoff of 600 eV and exact projectors (6 holes, in r²SCAN). At the top of a tall species the holes' distance moved one by 0.11 eV. No thicker slab of a metal was tested. No shift of a surface species from a free molecule was checked against measurements, and such a one also has the error of the face's vacuum level. The lines are for this coverage, and include the field of the species in the other cells. In three PBEsol tests outside metals, a quarter of the coverage moved a line by 0.14 to 0.37 eV, or 14 to 27% of the species' change to the vacuum level. A line also depends on its structure: bonds 0.02 Å shorter moved one molecule's Hf 4f by 0.22 eV.", "substrate": {"about": "Its own lines are of a hole in a supercell of 96 atoms of the bulk crystal, at the slab's calculated lattice. The scales' crystals have lattices of their own, so even a pure metal's line can differ a little from the one that sets its scale.", "binding_energy_eV": {"Ru 3d5/2": {"r²SCAN": 279.99, "RPBE": 280.0, "PBEsol": 279.99}}, "clean_face's_work_function_eV": {"r²SCAN": 5.05, "RPBE": 4.87, "PBEsol": 5.17}, "work_function_with_the_species_in_r²SCAN_eV": 4.14}, "lines": [{"line": "N 1s", "atom": "N1", "which_is": "N in C6H6N, bonded to H and C, and to Ru of the surface", "atoms_like_it_with_itself": 1, "bond_lengths_ang": {"H": [1.02], "C": [1.36], "surface Ru": [2.12]}, "height_over_the_clean_face's_outermost_heavy_atom_ang": 2.2, "binding_energy_eV": {"r²SCAN": 397.45, "RPBE": 397.47, "PBEsol": 397.56}, "shifts": [{"from": "free aniline's N bonded to 2 H and C", "eV": {"r²SCAN": -2.79, "RPBE": -2.86, "PBEsol": -2.57}, "initial-state_part_in_r²SCAN_eV": 0.73, "final-state_part_in_r²SCAN_eV": -3.52}], "in_r²SCAN": {"bader_charge_without_and_with_the_hole_e": [-1.2, -1.2], "species'_gain_of_bader_electrons_with_the_hole": 0.74, "correction_for_the_hole's_images_already_included_eV": -0.01}}, {"line": "C 1s", "atom": "C2", "which_is": "C in C6H6N, bonded to H and 2 C, and to Ru of the surface", "atoms_like_it_with_itself": 3, "bond_lengths_ang": {"H": [1.08], "C": [1.43, 1.44], "surface Ru": [2.17]}, "height_over_the_clean_face's_outermost_heavy_atom_ang": 2.2, "binding_energy_eV": {"r²SCAN": 284.2, "RPBE": 284.2, "PBEsol": 284.28}, "shifts": [{"from": "free aniline's C bonded to H and 2 C (the one at 289.69 eV in r²SCAN, 1.39 and 1.39 Å from its heavy neighbours)", "eV": {"RPBE": -0.53, "PBEsol": -0.32}, "initial-state_part_in_r²SCAN_eV": 2.17, "final-state_part_in_r²SCAN_eV": -2.61}], "in_r²SCAN": {"bader_charge_without_and_with_the_hole_e": [-0.11, -1.23], "species'_gain_of_bader_electrons_with_the_hole": 0.83, "range_of_the_like_atoms'_initial-state_shifts_from_this_one_eV": [-0.07, 0.03], "correction_for_the_hole's_images_already_included_eV": -0.01}}, {"line": "C 1s", "atom": "C3", "which_is": "C in C6H6N, bonded to H and 2 C, and to Ru of the surface", "atoms_like_it_with_itself": 2, "bond_lengths_ang": {"H": [1.09], "C": [1.43, 1.44], "surface Ru": [2.49]}, "height_over_the_clean_face's_outermost_heavy_atom_ang": 2.1, "binding_energy_eV": {"r²SCAN": 284.53, "RPBE": 284.51, "PBEsol": 284.61}, "shifts": [{"from": "free aniline's C bonded to H and 2 C (the mean of 2 such atoms, at 290.08 eV in r²SCAN)", "eV": {"r²SCAN": -0.49, "RPBE": -0.58, "PBEsol": -0.35}, "initial-state_part_in_r²SCAN_eV": 2.53, "final-state_part_in_r²SCAN_eV": -3.02}], "in_r²SCAN": {"bader_charge_without_and_with_the_hole_e": [-0.14, -1.22], "species'_gain_of_bader_electrons_with_the_hole": 0.85, "correction_for_the_hole's_images_already_included_eV": 0.0}}, {"line": "C 1s", "atom": "C4", "which_is": "C in C6H6N, bonded to N and 2 C", "atoms_like_it_with_itself": 1, "bond_lengths_ang": {"N": [1.36], "C": [1.45, 1.45]}, "height_over_the_clean_face's_outermost_heavy_atom_ang": 2.1, "binding_energy_eV": {"r²SCAN": 285.48, "RPBE": 285.41, "PBEsol": 285.54}, "shifts": [{"from": "free aniline's C bonded to N and 2 C", "eV": {"r²SCAN": -0.81, "RPBE": -0.91, "PBEsol": -0.68}, "initial-state_part_in_r²SCAN_eV": 2.14, "final-state_part_in_r²SCAN_eV": -2.95}], "in_r²SCAN": {"bader_charge_without_and_with_the_hole_e": [0.49, -0.76], "species'_gain_of_bader_electrons_with_the_hole": 0.87, "correction_for_the_hole's_images_already_included_eV": 0.0}}, {"line": "Ru 3d5/2", "atom": "Ru5", "which_is": "surface Ru bonded to 9 Ru, and to 2 C of the species", "atoms_like_it_with_itself": 2, "bond_lengths_ang": {"Ru": "2.58 to 2.79", "species C": [2.14, 2.49]}, "height_over_the_clean_face's_outermost_heavy_atom_ang": 0.0, "binding_energy_eV": {"r²SCAN": 279.71, "RPBE": 279.74, "PBEsol": 279.75}, "shifts": [{"from": "the substrate's own line", "eV": {"r²SCAN": -0.28, "RPBE": -0.25, "PBEsol": -0.24}, "initial-state_part_in_r²SCAN_eV": -0.27, "final-state_part_in_r²SCAN_eV": -0.01}], "in_r²SCAN": {"bader_charge_without_and_with_the_hole_e": [0.09, -0.21], "correction_for_the_hole's_images_already_included_eV": 0.0}}, {"line": "Ru 3d5/2", "atom": "Ru6", "which_is": "surface Ru bonded to H and 9 Ru", "atoms_like_it_with_itself": 3, "bond_lengths_ang": {"H": [1.89], "Ru": "2.57 to 2.72"}, "height_over_the_clean_face's_outermost_heavy_atom_ang": 0.0, "binding_energy_eV": {"r²SCAN": 279.68, "RPBE": 279.69, "PBEsol": 279.7}, "shifts": [{"from": "the substrate's own line", "eV": {"r²SCAN": -0.31, "RPBE": -0.3, "PBEsol": -0.29}, "initial-state_part_in_r²SCAN_eV": -0.24, "final-state_part_in_r²SCAN_eV": -0.07}], "in_r²SCAN": {"bader_charge_without_and_with_the_hole_e": [0.02, -0.27], "range_of_the_like_atoms'_initial-state_shifts_from_this_one_eV": [-0.05, 0.04], "correction_for_the_hole's_images_already_included_eV": 0.0}}, {"line": "Ru 3d5/2", "atom": "Ru7", "which_is": "surface Ru bonded to 9 Ru, and to N of the species", "atoms_like_it_with_itself": 1, "bond_lengths_ang": {"Ru": "2.59 to 2.75", "species N": [2.12]}, "height_over_the_clean_face's_outermost_heavy_atom_ang": 0.0, "binding_energy_eV": {"r²SCAN": 279.87, "RPBE": 279.89, "PBEsol": 279.91}, "shifts": [{"from": "the substrate's own line", "eV": {"r²SCAN": -0.12, "RPBE": -0.11, "PBEsol": -0.08}, "initial-state_part_in_r²SCAN_eV": -0.07, "final-state_part_in_r²SCAN_eV": -0.05}], "in_r²SCAN": {"bader_charge_without_and_with_the_hole_e": [0.18, -0.13], "correction_for_the_hole's_images_already_included_eV": 0.0}}, {"line": "Ru 3d5/2", "atom": "Ru8", "which_is": "surface Ru bonded to 9 Ru, and to C of the species", "atoms_like_it_with_itself": 1, "bond_lengths_ang": {"Ru": "2.60 to 2.74", "species C": [2.17]}, "height_over_the_clean_face's_outermost_heavy_atom_ang": 0.0, "binding_energy_eV": {"r²SCAN": 279.73, "RPBE": 279.75, "PBEsol": 279.77}, "shifts": [{"from": "the substrate's own line", "eV": {"r²SCAN": -0.27, "RPBE": -0.24, "PBEsol": -0.22}, "initial-state_part_in_r²SCAN_eV": -0.24, "final-state_part_in_r²SCAN_eV": -0.03}], "in_r²SCAN": {"bader_charge_without_and_with_the_hole_e": [0.1, -0.2], "correction_for_the_hole's_images_already_included_eV": 0.0}}], "agreement_of_the_functionals": {"shifts_whose_sign_they_agree_on": 7, "shifts_whose_sign_they_disagree_on": 0, "other_shifts_within_0.1_eV_of_zero_in_one_or_more": 1, "their_mean_span": "0.14 eV, or 20% of the shifts' mean size"}, "clean_face's_top_atoms'_binding_energies_in_r²SCAN_eV": ["Ru bonded to 9 Ru, 0.0 Å deep: 279.65", "Ru bonded to 12 Ru, 2.0 Å deep: 280.16"], "structure": {"about": "In Å, with z along the outward normal. The atoms with lines are numbered, and the rest of the species and the slab's nearest atoms follow.", "cell_ang": [[10.788, 0.0, 0.0], [-5.394, 9.343, 0.0], [0.0, 0.0, 19.0]], "atoms": ["N1 0.00 0.00 0.00", "C2 3.70 -2.12 0.02", "C3 3.65 -0.69 -0.03", "C4 1.16 -0.71 -0.02", "Ru5 2.59 0.10 -2.14", "Ru6 6.63 -2.27 -2.15", "Ru7 -0.14 0.08 -2.11", "Ru8 3.94 -2.29 -2.13", "C 2.41 0.02 -0.01", "C 2.46 -2.84 -0.01", "C 1.20 -2.16 0.02", "H -0.78 -0.59 0.29", "H 2.38 1.03 0.39", "H 4.56 -0.14 0.25", "H 4.58 -2.61 0.44", "H 2.48 -3.90 0.26", "H 0.33 -2.68 0.42", "H 7.96 -3.05 -1.05", "Ru 1.20 -2.32 -2.13", "Ru 5.31 0.09 -2.15", "Ru 2.57 -4.65 -2.15", "Ru 7.97 -1.50 -4.20", "Ru 3.94 0.84 -4.22", "Ru 1.23 0.84 -4.21", "Ru 6.62 -3.83 -4.21", "Ru 5.27 -1.49 -4.21", "Ru -1.47 0.84 -4.20", "Ru 3.92 -3.83 -4.21", "Ru -0.11 -1.49 -4.20", "Ru 2.58 -1.50 -4.23", "Ru 9.29 -2.29 -2.16", "Ru 7.94 0.06 -2.17", "Ru 3.94 2.44 -2.17", "Ru -1.48 2.42 -2.17", "Ru 7.96 -4.63 -2.14", "Ru 1.22 2.44 -2.17", "Ru 5.28 -4.63 -2.17", "Ru 5.25 4.70 -2.18"]}, "run_times": ["the ground state of a slab in VASP, in PBEsol and then RPBE and then r²SCAN (78 atoms): 1,074 s on 16 vCPUs (AMD EPYC).", "a core hole of a slab in VASP, in PBEsol and then RPBE and then r²SCAN, 8 runs (78 atoms): 1,343 to 1,796 s each on 16 vCPUs (AMD EPYC, Intel Xeon)."]}